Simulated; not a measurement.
{"material": "amorphous Ti₇₃Bi₂₇ oxide", "nominal_atomic_percent": {"Bi": 9.42, "O": 65.1, "Ti": 25.48}, "how_its_cells_were_made": "The learned potential PET-MAD-S 1.6 cooled 6 melts of about 102 atoms (starting temperature 3400 to 3800 K) at 75 to 83 K/ps, with its pressure corrected to DFT's, to 45% of their starting temperature, and then to 300 K in a few ps. VASP, in r²SCAN+rVV10 without spin, then relaxed each glass's atoms and volume at 0 K. Springs kept the hot anions from pairing. So fast a quench leaves more disorder than a real glass has, and the composition may really crystallise or unmix.", "cells": 6, "density": {"method": "The volume that VASP's r²SCAN+rVV10 gave after the learned potential's quench.", "known_error": "It was 4% from the measured density (root mean square) in 45 oxide glasses and dense films.", "g_per_cm3": 5.52}, "thermal_conductivity": {"method": "Calculated by the harmonic theory of Allen and Feldman, in r²SCAN+rVV10 without spin, by our plane-wave PAW DFT code. That relaxed each cell's atoms again at its volume, to 0.003 eV/Å, and found its force constants by perturbation theory, at 500 eV and Γ. They were interpolated to 4×4×4 wavevectors, with the long-ranged forces of the Born charges. A mode's diffusivity sums its couplings to the others by the heat flux, and we gave that sum's delta function a Gaussian's standard deviation of 1.1 to 1.2 meV, which is four spacings of the lower half of the modes. The modes have Bose–Einstein statistics, and the structure is frozen at every temperature. Anharmonicity, the long free paths of sound waves, any electrons' heat and a film's interfaces are left out.", "known_error": "It usually reads low, and it failed its check on films. For about 55 bulk oxide glasses at room temperature, it gave a median 0.8 of the measured value, and 0.65 to 1.1 for eight in ten. About a quarter of those were measured as diffusivities, which we multiplied by our own heat capacities. For 19 oxide and nitride films the median was 0.8 too, but that range was 0.5 to 1.6, and it predicted the changes between one laboratory's films no better than assuming none. In–Zn and In–Ga–Zn oxides read 0.45 to 0.75, and no oxide of Hf or Zr could be checked. Other temperatures are nearly unchecked, and the cold values can be much lower still, as Si₃N₄'s was at 100 K.", "numerical_tests": "In tests on three to fourteen oxide cells each, other k-points, a higher cutoff or HSE06 moved the value at 300 K by under 2%. Twice the atoms moved Al₂O₃'s by 2%, and SiO₂'s by −1 ± 8%. VASP's force constants, with our own sum, agreed within 3% in two cells.", "cautions": ["Some of these results are doubtful; see the notes after them."], "at_300_k_w_per_m_k": 0.906, "its_standard_error_over_the_cells": 0.02, "by_cell_at_300_k_w_per_m_k": {"1": 0.824, "2": 0.947, "3": 0.977, "4": 0.876, "5": 0.926, "6": 0.882}, "thermal_diffusivity_at_300_k_mm2_per_s": 0.369, "by_temperature_w_per_m_k": {"100 K": 0.404, "150 K": 0.593, "200 K": 0.733, "250 K": 0.834, "300 K": 0.906, "400 K": 0.996, "500 K": 1.05, "600 K": 1.08}, "notes_on_the_results": {"cautions": ["In cell 3, the Bragg reflections are near or over our limit for a glass, so there may be some crystalline order.", "In cell 1, some interpolated modes away from Γ are imaginary, and are left out."]}}, "minimum_thermal_conductivity": {"method": "Cahill and Pohl's formula, for comparison, with the speeds of sound from Voigt's averages of VASP's r²SCAN+rVV10 elastic constants. For those a learned potential proposed how the ions follow a strain.", "known_error": "For about 75 oxides and nitrides, the value at 300 K was a median 1.0 times the measured one, and 0.7 to 1.6 for eight in ten. Such cells' Young's moduli average about a fifth under the measured ones, so the speeds are probably a tenth low.", "longitudinal_and_transverse_speeds_km_per_s": [4.66, 2.49], "at_300_k_w_per_m_k": 0.89, "at_high_temperature_w_per_m_k": 0.98}, "thermodynamics": {"method": "Our harmonic sums over the same r²SCAN+rVV10 modes of our DFT code, at constant volume.", "known_error": "They weren't checked against measurements. They leave out anharmonicity, expansion, the glass transition and the configurational entropy.", "heat_capacity_j_per_g_k": {"100 K": 0.183, "150 K": 0.276, "200 K": 0.35, "250 K": 0.405, "300 K": 0.444, "400 K": 0.495, "500 K": 0.524, "600 K": 0.542}, "vibrational_entropy_at_300_k_j_per_k_and_mole_of_atoms": 20.2, "zero_point_energy_mev_per_atom": 68.2}, "vibrations": {"method": "Our sums over the same harmonic r²SCAN+rVV10 modes and Allen–Feldman diffusivities of our DFT code, with the cells pooled. A participation ratio is 1 where all atoms share a mode's energy equally.", "known_error": "They weren't checked against measurements. In four cells of various glasses, VASP's wavenumbers agreed within about 5 cm⁻¹ (root mean square). So small a cell describes the lowest band poorly, and overstates a localised mode's participation ratio.", "columns": ["per cent of the modes", "their mean diffusivity in mm²/s", "per cent of the conductivity at 300 K", "their mean participation ratio at Γ", "per cent of the infrared intensity at Γ, by the Born charges of every cell"], "by_wavenumber_per_cm": {"0 to 50": [2.7, 0.592, 5.7, 0.11, 0.3], "50 to 100": [7.9, 0.345, 9.7, 0.14, 1.7], "100 to 150": [7.6, 0.396, 10.4, 0.38, 3.0], "150 to 200": [8.1, 0.42, 11.5, 0.44, 4.7], "200 to 250": [8.8, 0.415, 11.9, 0.44, 5.8], "250 to 300": [8.6, 0.387, 10.3, 0.44, 8.3], "300 to 350": [7.9, 0.377, 8.8, 0.44, 10.7], "350 to 400": [7.5, 0.354, 7.3, 0.43, 10.3], "400 to 450": [7.2, 0.329, 6.1, 0.4, 10.1], "450 to 500": [6.8, 0.303, 4.9, 0.37, 10.3], "500 to 550": [5.7, 0.299, 3.7, 0.34, 9.3], "550 to 600": [5.3, 0.298, 3.1, 0.33, 8.2], "600 to 650": [4.1, 0.296, 2.2, 0.32, 6.8], "650 to 700": [2.8, 0.296, 1.3, 0.27, 3.6], "700 to 750": [2.6, 0.318, 1.2, 0.27, 2.3], "750 to 800": [2.8, 0.321, 1.1, 0.24, 2.1], "800 to 850": [2.1, 0.253, 0.6, 0.16, 1.5], "850 to 900": [1.2, 0.152, 0.2, 0.09, 0.8], "900 to 950": [0.3, 0.086, 0.0, 0.05, 0.4]}}, "dielectric_response": {"method": "Perturbation theory in r²SCAN+rVV10 by our DFT code, on a shifted 2×2×2 mesh, with the ions' part from the harmonic modes at Γ. One soft mode can dominate that part in a cell, so these are medians over every cell.", "known_error": "These weren't themselves checked against measurements. In 356 oxide cells both constants were a median 2% above those of a method in VASP, whose static constant erred by about 25% against measured oxides. That one was 1.6 to 1.8 times too high for five of nine films with much La or Zr, and only 0.4 to 0.6 of the four highest measured constants, those of Nb₂O₅, SrTa₂O₆, LaLuO₃ and a bismuth borate.", "electronic_dielectric_constant": 5.53, "static_dielectric_constant": 37.6, "mean_born_charges_e": {"Bi": 4.61, "O": -2.71, "Ti": 5.22}}, "run_times": ["r²SCAN+rVV10 relaxation, perturbation theory with a field and Allen–Feldman sums in our DFT code, 6 runs (98 to 103 atoms): 603 to 666 s each on 16 vCPUs (AMD EPYC)."]}